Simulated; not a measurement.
{"formula": "RuHBrCl6", "space_group": "C2", "property": "effective masses", "method": {"name": "r²SCAN+rVV10 without spin–orbit coupling or phonons, as the bare bands' conductivity masses, averaged over each edge's carriers at 300 K", "program": "The DFT code and BoltzTraP2 26.3.1"}, "notes": ["A carrier's mass is the harmonic mean over directions.", "The distance to the next band is the least at one k-point, among the states within 0.1 eV of the edge.", "The masses are averaged over magnetic domains.", "The moments are held in their order, which a real crystal may have lost at 300 K. Another order, even of nearly the same energy, can halve or double a heavy mass.", "Values are capped at 50 mₑ. A heavier mass is only rough, and the interpolation's noise can make it far too light.", "The remaining notes are on the crystal's structure and ground state.", "Without a U, the gap in r²SCAN+rVV10 of a compound with moments on an open d shell can be several times too narrow.", "r²SCAN+rVV10 can choose the wrong magnetic order, or give one to a crystal that really has none."], "caution": "Some of these results are doubtful; see the notes after them.", "structure": {"cell": {"a": 6.05, "b": 10.534, "c": 7.187, "beta": 91.69}, "sites": [["Ru", "2a", 0, 0, 0], ["H", "2a", 0, 0.4937, 0], ["Br", "2b", 0, 0.8404, 0.5], ["Cl", "4c", 0.1313, 0.1452, 0.8012], ["Cl", "4c", 0.1403, 0.8322, 0.8146], ["Cl", "4c", 0.16, 0.4923, 0.8322]], "relaxed_in": "r²SCAN+rVV10", "starting_structure": "a calculated one from the Alexandria database"}, "values": {"electron_mass_mₑ": 9.8, "electron_masses_by_direction_mₑ": {"normal to the ab plane": 3.7, "along b": 36, "along a": "over 50"}, "electron_mass_within_layers_mₑ": 7.2, "electron_density_of_states_mass_mₑ": 10, "effective_density_of_conduction_states_at_300_K_per_cm3": 8.1e+20, "distance_to_the_next_conduction_band_of_its_spin_eV": 0.17, "hole_mass_mₑ": 7.4, "hole_masses_by_direction_mₑ": {"along c": 2.8, "normal to the bc plane": 40, "along b": 42}, "hole_mass_within_layers_mₑ": 5.3, "hole_density_of_states_mass_mₑ": 9.3, "effective_density_of_valence_states_at_300_K_per_cm3": 7.1e+20, "distance_to_the_next_valence_band_of_its_spin_eV": 0.44}, "ground_state": {"method": "r²SCAN+rVV10", "program": "dft", "energy_above_hull_meV_per_atom": 43, "magnetic_order": "antiferromagnetic"}, "notes_on_the_results": {"notes": ["Electrons: 3.73 mₑ normal to the ab plane, 36.5 along b and 89 along a, with a harmonic mean of 9.78. Within the layers the mass runs from 3.73 mₑ normal to the ab plane to 89 along a, with a harmonic mean of 7.16, or 6.94 with the heavier counted as 50. Their density-of-states mass, with all bands and valleys, is 10.1 mₑ. At the edge's own wavevector, the next band of its spin lies 0.31 eV higher. Among the states within 0.1 eV of the edge, that vertical distance falls to about 0.17 eV.", "The gap of these bands, 0.40 eV, is well under HSE06's, 1.60, so their edges may be other states than the real ones, or have other shapes.", "The magnetic cell is twice as large as the crystal's primitive cell. That folds the bands, so the next band can be the same one, brought from another wavevector.", "The remaining notes are on the crystal's structure and ground state.", "In its magnetic order, a distortion strains the crystal by up to 0.3% and shifts atoms by up to 0.08 Å, which is averaged out in the structure that is given.", "The ground state leaves out spin–orbit coupling, which is strong on Ru, and can change or remove the moments, and with them the order and any gap."], "on_the_method": {"known_error": "We have no test on magnets or on bands as narrow as its electrons' and holes', whose masses depend strongly on the functional, and whose real carriers often hop as small polarons."}}, "run_times": {"this_property": ["r²SCAN+rVV10 single point with band energies, 5 runs (18 atoms, 90 k-points, spin-polarised): from 54 s (bands at 1 k-point) to 3.0 min (bands at 320 k-points) on 16 vCPUs (Intel Xeon), summing to 9.0 min.", "BoltzTraP2, band interpolation and Boltzmann transport (18 atoms, 8 bands, 327 irreducible k-points): 2 s on 4 vCPUs (AMD EPYC).", "Together these used 2.4 vCPU-hours."]}}